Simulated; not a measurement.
{"property": "binding energies and charge levels of a defect pair", "host": "rutile GeO₂", "formula": "GeO2", "space_group": "P4_2/mnm", "defect": "Al on a site of Ge next to N on a site of O", "symbol": "Al_Ge–N_O", "method": "The defects' values and the gaps are calculated by DFT, and not measured. The main ones are the hybrid HSE06's, with PBE0's and r²SCAN's beside them where those were obtained. The program is the DFT code, a plane-wave PAW code, at 420 eV, with one mean-value k-point in each supercell. In every functional the cell is held at r²SCAN's lattice, and the host's sites and the distances between them are r²SCAN's. At each charge r²SCAN relaxed many starts in the small cell (sites, bonds made or broken, spins and random moves), and the best of those in the main cell. HSE06 then relaxed the best few at the charges that might be stable, with further starts where a carrier might settle on one atom. PBE0, whose gap is wider, relaxed HSE06's lowest states again. Charged cells have Kumagai and Oba's correction (Phys. Rev. B 89, 195205), by our own code, with the static permittivity. Band edges are the perfect crystal's in the same functional, a hybrid's from a coarse mesh plus r²SCAN's change to a fine one, and they aren't shifted to the measured gap. As a check of the size, r²SCAN's lowest structures were relaxed again in the large cell. There is no spin–orbit coupling, dispersion term or vibrational energy. Each run's spin is collinear and fixed. Open shells with no net spin were tried only on dangling bonds in a covalent crystal, or where some moments had turned over by themselves. Holes on separate anions were mostly tried only with parallel spins, so their net spin is undecided.", "known_error": "Against 60 measured levels of pairs, most of them in Si and none a deep one in an oxide, this method's HSE06 missed by 0.09 eV on average and by at most 0.42, so close levels or spins may be in the wrong order, and 14 of the 60 came out metastable or at or beyond a band's edge. Against 18 measured binding energies HSE06 missed by 0.21 eV on average and by at most 0.74, nearly always binding too strongly. Other functionals' values weren't checked against measurements. Levels in wide-gap oxides and nitrides are probably less sure, since they move with the share of exact exchange. The large cell moved about 95% of r²SCAN's levels and bindings by 0.09 eV or less, though it tends to move a layered host's further. Searching 61 defects again, with three times the random moves, found a lower state in HSE06 for 5 of them, by 0.2 to 0.5 eV, and at 7 of 183 stable charges.", "definitions": "The two parts are nearest neighbours of their kinds of site, except where an atom has left its site and joins them, and an interstitial lies beside its partner or on an atom beside it. A binding energy is the separate parts' energy less the pair's, so it's positive where they attract. At a fixed charge the parts share it in the cheapest way that their counted states allow, which may leave a hole (h⁺) or an electron (e⁻) to the crystal. At a given Fermi level each has its own stable charge, and electrons come and go at that level. A neutral defect is the lowest of its neutral state and its charged ones with their carriers given to the crystal, at the band's edge or self-trapped. Each charge has the lowest sites, shape and spin that were found for it, so a level may join states on unlike sites. Levels are thermodynamic. Stable charges, structures and unlabelled values are HSE06's. A level at or just beyond an edge is of a localised state, and may lie inside the real gap, above all where HSE06's is too narrow. Another functional's values are for the same charges, from its own valence band, and may lie outside its own gap. They're left out where no such state was obtained in it, or its lowest isn't counted. A state isn't counted if a carrier has over 30% of its weight spread on the far half of the atoms, so shallow, hydrogen-like levels are missing, and such a donor or acceptor shows as charged across the gap. Nor is one in which the host breaks down at an extreme charge, by joining its anions with more holes than the parts bring or by further atoms leaving their sites, though most that have a milder charge's shape do count, as do most pairs with v_O at +2. Such states weren't searched in full. A state's energy is its cell's less the perfect cell's, with its electrons exchanged at the valence band's top and no reservoir for its atoms. Its nearest atoms are in Å from its middle. An atom's moment is the spin in its share of the cell, which can be a neighbour's dangling bond's. A small v is a vacancy.", "notes_with_values_in_HSE06_unless_they_name_another_method": ["Some of these results are doubtful; see the notes after them."], "band_gap_eV": {"HSE06": 3.74, "PBE0": 4.47, "r2SCAN": 2.52}, "binding_energies": {"at_fixed_charge": [{"reaction": "Al_Ge(0) + N_O(+4) → Al_Ge–N_O(+4)", "doubt": "Undecided, since in HSE06 it would move by -1.1 eV with the rearranged states that aren't counted.", "binding_eV": {"HSE06": 3.3, "PBE0": 3.3}}, {"reaction": "Al_Ge(-1) + N_O(+4) → Al_Ge–N_O(+3)", "doubt": "Undecided, since in HSE06 it would move by -1.0 eV with the rearranged states that aren't counted.", "binding_eV": {"HSE06": 2.81, "PBE0": 2.8, "r2SCAN": 2.73, "r2SCAN_in_the_large_cell": 2.75}}, {"reaction": "Al_Ge(-1) + N_O(0) → Al_Ge–N_O(-1)", "binding_eV": {"HSE06": -0.2, "PBE0": -0.2, "r2SCAN": -0.22, "r2SCAN_in_the_large_cell": -0.2}}, {"reaction": "Al_Ge(-1) + N_O(-1) → Al_Ge–N_O(-2)", "binding_eV": {"HSE06": -1.0, "PBE0": -1.0, "r2SCAN": -0.99, "r2SCAN_in_the_large_cell": -0.99}}], "by_fermi_level_in_HSE06": [{"fermi_level": "the valence band's top", "reaction": "Al_Ge(0) + N_O(+5) + e⁻ → Al_Ge–N_O(+4)", "doubt": "Undecided, since in HSE06 it would move by -1.1 eV with the rearranged states that aren't counted.", "binding_eV": {"HSE06": 3.08}}, {"fermi_level": "mid-gap", "reaction": "Al_Ge(-1) + N_O(0) → Al_Ge–N_O(-1)", "binding_eV": {"HSE06": -0.2}}, {"fermi_level": "the conduction band's bottom", "reaction": "Al_Ge(-1) + N_O(-1) → Al_Ge–N_O(-2)", "binding_eV": {"HSE06": -1.0}}], "between_neutral_defects_in_HSE06": {"binding_eV": {"HSE06": 0.12}, "with_their_carriers_in_the_crystal": []}, "further_apart_in_r2SCAN": {"charge": -2, "about": "Some pairings beyond nearest neighbours, on the nearest pair's kinds of site, each relaxed once at its spin, with no search. A negative energy means that it's bound more strongly.", "pairings": [{"sites_apart_Å": 3.35, "energy_above_the_nearest_pair_eV": {"r2SCAN": -0.69}}, {"sites_apart_Å": 3.45, "energy_above_the_nearest_pair_eV": {"r2SCAN": -0.68}}, {"sites_apart_Å": 3.93, "energy_above_the_nearest_pair_eV": {"r2SCAN": -0.74}}, {"sites_apart_Å": 4.33, "energy_above_the_nearest_pair_eV": {"r2SCAN": -0.64}}, {"sites_apart_Å": 4.41, "energy_above_the_nearest_pair_eV": {"r2SCAN": -0.74}}]}}, "stable_charges_in_HSE06": [4, 3, -1, -2], "charge_transition_levels": [{"transition": "(+4/+3)", "above_valence_band_eV": {"HSE06": 0.73, "PBE0": 1.12, "r2SCAN": -0.19, "r2SCAN_in_the_large_cell": -0.05}, "below_conduction_band_in_HSE06_eV": 3.01}, {"transition": "(+3/-1)", "above_valence_band_eV": {"HSE06": 1.14, "PBE0": 1.53, "r2SCAN": 0.12, "r2SCAN_in_the_large_cell": 0.15}, "below_conduction_band_in_HSE06_eV": 2.6}, {"transition": "(-1/-2)", "above_valence_band_eV": {"HSE06": 3.04, "PBE0": 3.43, "r2SCAN": 2.19, "r2SCAN_in_the_large_cell": 2.19}, "below_conduction_band_in_HSE06_eV": 0.7}], "levels_of_metastable_charges_between": [{"transition": "(+3/+2)", "above_valence_band_eV": {"HSE06": 1.57, "r2SCAN": 0.61}, "below_conduction_band_in_HSE06_eV": 2.17}, {"transition": "(+2/+1)", "above_valence_band_eV": {"HSE06": 1.23, "r2SCAN": 0.09}, "below_conduction_band_in_HSE06_eV": 2.51}, {"transition": "(+1/0)", "above_valence_band_eV": {"HSE06": 1.21}, "below_conduction_band_in_HSE06_eV": 2.52}, {"transition": "(0/-1)", "above_valence_band_eV": {"HSE06": 0.55}, "below_conduction_band_in_HSE06_eV": 3.19}], "parts_alone": {"Al_Ge": {"stable_charges_in_HSE06": [0, -1], "charge_transition_levels": [{"transition": "(0/-1)", "above_valence_band_eV": {"HSE06": 0.24, "PBE0": 0.63}, "below_conduction_band_in_HSE06_eV": 3.5}]}, "N_O": {"stable_charges_in_HSE06": [5, 4, 0, -1], "charge_transition_levels": [{"transition": "(+5/+4)", "above_valence_band_eV": {"HSE06": 0.22, "PBE0": 0.61, "r2SCAN": -0.86, "r2SCAN_in_the_large_cell": -0.71}, "below_conduction_band_in_HSE06_eV": 3.52}, {"transition": "(+4/0)", "above_valence_band_eV": {"HSE06": 0.39, "PBE0": 0.78, "r2SCAN": -0.62, "r2SCAN_in_the_large_cell": -0.59}, "below_conduction_band_in_HSE06_eV": 3.35}, {"transition": "(0/-1)", "above_valence_band_eV": {"HSE06": 2.24, "PBE0": 2.63, "r2SCAN": 1.41, "r2SCAN_in_the_large_cell": 1.4}, "below_conduction_band_in_HSE06_eV": 1.5}], "levels_of_metastable_charges_between": [{"transition": "(+4/+3)", "above_valence_band_eV": {"HSE06": 0.45, "PBE0": 0.85}, "below_conduction_band_in_HSE06_eV": 3.29}, {"transition": "(+3/+2)", "above_valence_band_eV": {"HSE06": 0.54, "PBE0": 0.93}, "below_conduction_band_in_HSE06_eV": 3.2}, {"transition": "(+2/+1)", "above_valence_band_eV": {"HSE06": 0.6, "PBE0": 1.0}, "below_conduction_band_in_HSE06_eV": 3.14}]}}, "states": [{"method": "HSE06", "charge": 6, "stable_for_fermi_levels_eV": null, "net_spin_μB": 0, "structure": "One Al lies between the sites, with 4 O at 1.70 to 1.81 Å. One N lies between the sites, with 3 O at 1.20 to 1.28 Å. A 6-fold site of Ge is empty, 1.44 Å from the Al and 1.72 Å from the N. A 3-fold site of O is empty, 2.90 Å from the Al and 2.08 Å from the N. The two empty sites are 1.88 Å apart. Those two atoms are 3.13 Å apart. Of the host's other atoms, these have drawn apart: Ge–O from 1.88 to 2.55 Å.", "energy_eV": {"HSE06": 3938.198}, "of_which_Kumagai_Oba_correction_eV": 4.119}, {"method": "HSE06", "charge": 4, "stable_for_fermi_levels_eV": [0.0, 0.73], "net_spin_μB": 0, "structure": "One N lies between the sites, with 2 O at 1.24 to 1.26 Å. One Al lies between the sites, with 4 O at 1.70 to 1.79 Å. A 6-fold site of Ge is empty, 1.17 Å from the N and 1.56 Å from the Al. A 3-fold site of O is empty, 1.74 Å from the N and 2.99 Å from the Al. The two empty sites are 1.88 Å apart. Those two atoms are 2.72 Å apart.", "energy_eV": {"HSE06": 3937.165}, "of_which_Kumagai_Oba_correction_eV": 1.779, "nearest_atoms": ["N -1.04 -0.07 -0.45", "Al 1.66 -0.39 -0.33", "O -1.19 -1.30 -0.45", "O -0.90 0.44 -1.59", "O 1.45 1.30 -0.32", "O 0.99 -1.04 1.15", "O 1.06 -1.09 -1.83", "O 3.07 -1.50 -0.31", "Ge 0.28 -0.33 2.67", "Ge -2.27 2.19 1.10", "O -3.00 1.21 -0.31", "O -1.20 2.78 2.48", "O -2.89 1.12 2.48", "O 3.60 0.62 -1.73", "O 3.60 0.63 1.07", "O -1.21 -1.48 2.50", "O 1.41 1.15 2.50", "O -1.23 2.80 -0.30"], "next_state_found": {"method": "HSE06", "higher_by_eV": {"HSE06": 0.23}, "net_spin_μB": 0, "structure": "One O lies between the sites, with 1 N at 1.19 Å, 5 O at 2.11 to 2.56 Å and 1 Ge at 2.32 Å. One N lies between the sites, with 2 O at 1.19 to 1.29 Å and 1 Ge at 2.18 Å. One Al lies between the sites, with 4 O at 1.70 to 1.80 Å. A 6-fold site of Ge is empty, 1.46 Å from the O, 1.54 Å from the N and 1.52 Å from the Al. A 3-fold site of O is empty, 1.62 Å from the O, 2.55 Å from the N and 2.96 Å from the Al. A 3-fold site of O is empty, 1.08 Å from the O, 1.08 Å from the N and 3.07 Å from the Al."}}, {"method": "HSE06", "charge": 3, "stable_for_fermi_levels_eV": [0.73, 1.14], "net_spin_μB": 1, "structure": "One Al lies between the sites, with 4 O at 1.71 to 1.93 Å and 1 N at 2.04 Å. One N lies 0.88 Å from a 6-fold site of Ge, with 2 O at 1.32 to 1.35 Å and 1 Al at 2.04 Å. A 3-fold site of O is empty, 2.70 Å from the Al and 1.83 Å from the N. Those two atoms are 2.04 Å apart. Its largest moments, in μB, are 0.59 on N and 0.21 on O.", "energy_eV": {"HSE06": 3937.892}, "of_which_Kumagai_Oba_correction_eV": 0.939, "nearest_atoms": ["Al -0.46 1.34 -0.41", "N -0.18 -0.67 -0.62", "O -1.38 -1.20 -0.55", "O 0.43 -0.85 -1.81", "O 1.23 1.60 -0.41", "O -1.13 1.03 1.16", "O -1.15 1.11 -1.99", "O -1.42 3.02 -0.40", "Ge -0.35 0.33 2.62", "Ge 2.15 -2.20 1.01", "O 2.75 -1.13 2.39", "O 1.09 -2.81 2.40", "O 2.75 -1.15 -0.39", "O -1.50 -1.16 2.43", "O 1.14 -2.90 -0.38", "O 1.12 1.47 2.42"]}, {"method": "HSE06", "charge": 2, "stable_for_fermi_levels_eV": null, "net_spin_μB": 0, "structure": "One Al lies between the sites, with 4 O at 1.73 to 2.09 Å and 1 N at 1.88 Å. One N lies 0.87 Å from a 6-fold site of Ge, with 2 O at 1.40 to 1.49 Å and 1 Al at 1.88 Å. A 3-fold site of O is empty, 2.58 Å from the Al and 1.67 Å from the N. Those two atoms are 1.88 Å apart.", "energy_eV": {"HSE06": 3939.462}, "of_which_Kumagai_Oba_correction_eV": 0.355}, {"method": "HSE06", "charge": 1, "stable_for_fermi_levels_eV": null, "net_spin_μB": 1, "structure": "One Al lies 0.30 Å from a 6-fold site of Ge, with 5 O at 1.76 to 1.97 Å and 1 N at 1.89 Å. One N lies 0.84 Å from a 3-fold site of O, with 1 O at 1.41 Å, 1 Al at 1.89 Å and 1 Ge at 1.94 Å. Those two atoms are 1.89 Å apart. Its largest moments, in μB, are 0.78 on N.", "energy_eV": {"HSE06": 3940.693}, "of_which_Kumagai_Oba_correction_eV": 0.051}, {"method": "HSE06", "charge": 0, "stable_for_fermi_levels_eV": null, "net_spin_μB": 2, "structure": "One Al lies on a 6-fold site of Ge, with 5 O at 1.78 to 1.87 Å and 1 N at 2.20 Å. One N lies on a 3-fold site of O, with 2 Ge at 1.93 Å, 1 Al at 2.20 Å and 1 O at 2.32 Å. Those two atoms are 2.20 Å apart. Its largest moments, in μB, are 1.49 on N and 0.13 on O.", "energy_eV": {"HSE06": 3941.908}, "of_which_Kumagai_Oba_correction_eV": 0}, {"method": "HSE06", "charge": -1, "stable_for_fermi_levels_eV": [1.14, 3.04], "net_spin_μB": 1, "structure": "One Al lies on a 6-fold site of Ge, with 5 O at 1.88 to 1.89 Å and 1 N at 1.96 Å. One N lies on a 3-fold site of O, with 2 Ge at 1.89 Å and 1 Al at 1.96 Å. Those two atoms are 1.96 Å apart. Its largest moments, in μB, are 0.89 on N.", "energy_eV": {"HSE06": 3942.461}, "of_which_Kumagai_Oba_correction_eV": 0.204, "nearest_atoms": ["Al -0.69 -0.69 0.00", "N 0.69 0.69 0.00", "O -2.02 -2.02 0.00", "Ge 1.56 1.56 1.43", "Ge 1.56 1.56 -1.43", "O 0.20 -1.52 1.45", "O -1.52 0.20 1.45", "O 0.20 -1.52 -1.45", "O -1.52 0.20 -1.45", "O 2.45 2.45 0.00"], "next_state_found": {"method": "HSE06", "higher_by_eV": {"HSE06": 0.06}, "net_spin_μB": 1, "structure": "One Al lies on a 6-fold site of Ge, with 5 O at 1.86 to 1.93 Å and 1 N at 1.93 Å. One N lies on a 3-fold site of O, with 2 Ge at 1.89 Å and 1 Al at 1.93 Å. Those two atoms are 1.93 Å apart. Its largest moments, in μB, are 0.89 on N."}}, {"method": "HSE06", "charge": -2, "stable_for_fermi_levels_eV": [3.04, 3.74], "net_spin_μB": 0, "structure": "One Al lies on a 6-fold site of Ge, with 1 N at 1.86 Å and 5 O at 1.91 to 1.98 Å. One N lies on a 3-fold site of O, with 2 Ge at 1.79 Å and 1 Al at 1.86 Å. Those two atoms are 1.86 Å apart.", "energy_eV": {"HSE06": 3945.5}, "of_which_Kumagai_Oba_correction_eV": 0.705, "nearest_atoms": ["Al -0.66 -0.66 0.00", "N 0.66 0.66 0.00", "Ge 1.47 1.47 1.38", "Ge 1.47 1.47 -1.38", "O 0.14 -1.59 1.46", "O -1.59 0.14 1.46", "O 0.14 -1.59 -1.46", "O -1.59 0.14 -1.46", "O -2.06 -2.06 0.00", "O 2.42 2.42 0.00"], "next_state_found": {"method": "HSE06", "higher_by_eV": {"HSE06": 0.08}, "net_spin_μB": 0, "structure": "One Al lies on a 6-fold site of Ge, with 1 N at 1.84 Å and 5 O at 1.90 to 1.95 Å. One N lies on a 3-fold site of O, with 2 Ge at 1.78 to 1.79 Å and 1 Al at 1.84 Å. Those two atoms are 1.84 Å apart."}}], "search": {"charges_tried": [-4, -3, -2, -1, 0, 1, 2, 3, 4, 5, 6], "r2SCAN_relaxations_in_the_small_cell": 582, "r2SCAN_relaxations_in_the_main_cell": 59, "HSE06_relaxations": 27}, "host_crystal": {"lattice": "relaxed in r²SCAN", "primitive_cell_Å": ["0.0000 0.0000 2.8698", "4.4105 0.0000 0.0000", "0.0000 4.4105 0.0000"], "atoms_Å": ["Ge 0.0000 0.0000 0.0000", "Ge 2.2052 2.2052 1.4349", "O 1.3496 1.3496 0.0000", "O 3.0609 3.0609 0.0000", "O 0.8556 3.5549 1.4349", "O 3.5549 0.8556 1.4349"], "static_permittivity_in_r2SCAN_xx_yy_zz": [14.1, 14.1, 10.4], "supercells": {"small": {"atoms": 84, "nearest_image_Å": 9.7}, "main": {"atoms": 144, "nearest_image_Å": 12.3, "matrix": [[3, 0, 2], [-3, 2, 0], [-3, 0, 2]], "k_point": [0.23, -0.23, 0.25]}, "large": {"atoms": 360, "nearest_image_Å": 16.4}}}, "notes_on_the_results": {"notes_with_values_in_HSE06_unless_they_name_another_method": ["Al_Ge–N_O(+4) moves, in r²SCAN, by -0.26 eV in the large cell, so its energy isn't converged with the size.", "Al_Ge–N_O(+3) has rearranged so that the N lies 0.88 Å from a site of Ge, so its binding and levels aren't those of a plain pair on nearest sites.", "N_O(+5) is metastable: in r²SCAN the same atoms are 0.96 eV lower as another defect, which isn't counted and wasn't itself searched. There: One Ge lies between the sites, with 4 O at 1.73 to 1.83 Å and 1 N at 2.06 Å. One N lies 0.75 Å from a 6-fold site of Ge, with 2 O at 1.24 Å and 1 Ge at 2.06 Å. A 3-fold site of O is empty, 2.85 Å from the Ge and 1.83 Å from the N. Those two atoms are 2.06 Å apart.", "N_O(+5) moves, in r²SCAN, by -0.27 eV in the large cell, so its energy isn't converged with the size.", "N_O(+5) has a charge correction of 3.3 eV, so its energy is less sure.", "N_O(+5) fits a point charge poorly, so its correction may be off by 0.2 eV, by a rough estimate.", "N_O(+3) has a state in which atoms of the host have joined or left their sites, which isn't counted, whether the host or a guest holds the further holes. It would lie under the less positive charges for a Fermi level below 0.60 eV.", "N_O(+4) has a state in which atoms of the host have joined or left their sites, which isn't counted, whether the host or a guest holds the further holes. It would lie under the less positive charges for a Fermi level below 0.64 eV. The state that is given lies 0.99 eV above it.", "N_O(+5) has a state in which atoms of the host have joined or left their sites, which isn't counted, whether the host or a guest holds the further holes. It would lie under the less positive charges for a Fermi level below 0.58 eV. The state that is given lies 1.11 eV above it."]}, "run_times": ["search of many r²SCAN relaxations, four at a time, in the small cell, 13 runs (84 atoms): 769 to 2,105 s each on 16 vCPUs (AMD EPYC).", "r²SCAN relaxation, in the main cell, 65 runs: 38 to 426 s each on 8 vCPUs (AMD EPYC, Intel Xeon).", "HSE06 band edges, in the primitive cell (6 atoms): 9 s on 32 vCPUs (AMD EPYC).", "r²SCAN band edges, in the primitive cell, 2 runs (6 atoms): 5 to 11 s each on 32 vCPUs (AMD EPYC).", "HSE06 relaxation, in the main cell, 28 runs: 5 to 24 s each on one H100.", "r²SCAN relaxation, in the large cell, 5 runs: 5 to 12 s each on one H100.", "PBE0 relaxation, in the main cell, 5 runs: 5 to 8 s each on one H100.", "PBE0 band edges, in the primitive cell (6 atoms): 12 s on 32 vCPUs (AMD EPYC)."]}